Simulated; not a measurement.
{"material": "amorphous SiO₂/largely crystalline HfO₂ with an oxide layer of 75% V and 25% Ca", "family": "dipole layers between amorphous silica and largely crystalline hafnia", "design": {"dopant": "Ca", "codopant": "V", "share": 75}, "added_cations_1e14_per_cm2": {"Ca": 1.81, "V": 5.44}, "method": "Learned potentials made this structure. NEP89 quenched the two films, and PET-MAD relaxed them, and then, with every mass set to 25 u, melted the middle of the stack at 5000 K, held it at 3200 K for 4.5 ps, cooled it to 1400 K in 9 ps and then to 100 K, and relaxed it. r²SCAN at 500 eV (PAW, Γ point, dipole correction) then relaxed it for up to 12 steps, towards 0.12 eV/Å. Atoms tagged 0 stayed where the potentials put them, and those tagged 2 moved as one body. The undoped stacks' and crystalline oxides' values were calculated beforehand in the DFT code, with the same PAW files. A threshold shift is the vacuum step of a blank, which is the same stack with a layer of HfO₂, less this stack's.", "check_against_measurements": "This method missed its check: for six elements, differences between mean shifts were 0.32 V off, where 0.25 was allowed and predicting no change gives 0.44. That supports a large change's direction, and not its size. The other quantities are unchecked. No measured shift was compared for Ca. No measured shift was compared for V.", "limits": "There is no silicon channel, gate metal or fixed charge, and the layer was put at the interface by hand. The potentials have no explicit long-range electrostatics. PET-MAD's energies favour large dipoles more than r²SCAN's do, so it probably exaggerates differences between layers. The slab's free faces can set its gap. The melt's height is fixed by an assumed volume for each oxide, which the added thickness mostly repeats.", "note": "This is one small glass. Its step scatters from glass to glass by 0.6 to 1.2 V, depending on the layer, so only the mean of many is a prediction. A state's shares are as the DFT code divides it among the atoms, and another division would give other shares.", "zero_of_the_shifts": "The blank only adds HfO₂ to HfO₂, which should shift nothing, yet its vacuum step lies 0.26 ± 0.05 V from that of the stack with no layer, for an unknown cause. So the zero of these shifts is unsure by about that much, and those from the blank were mostly more negative than the measured ones.", "threshold_shift_of_all_cells_V": {"mean": -0.392, "standard_error": 0.072, "cells": 125, "mean_from_the_stack_with_no_layer": -0.116}, "r2SCAN": {"vacuum_step_hafnia_less_silica_eV": -2.034, "slab_gap_eV": 1.27, "highest_filled_state_shares": {"Si": 0.05, "O": 0.93, "Hf": 0.0, "V": 0.0, "Ca": 0.02}, "lowest_empty_state_shares": {"Si": 0.0, "O": 0.27, "Hf": 0.01, "V": 0.71, "Ca": 0.0}, "threshold_shift_V": 0.251, "largest_force_left_eV_per_angstrom": 0.112, "dopants": {"Ca": {"effective_coordination_number": 4.25, "oxygen_bond_angstrom": 2.248, "share_of_its_oxygens_on_Si": 0.62, "share_of_its_oxygens_on_Hf": 0.25}, "V": {"effective_coordination_number": 4.14, "oxygen_bond_angstrom": 1.741, "share_of_its_oxygens_on_Si": 0.2, "share_of_its_oxygens_on_Hf": 0.72}}, "Si_O_Si_bridges": 43, "oxygens_on_one_Si": 10, "O_O_bonds": 0}, "structure_from_the_learned_potentials": {"cell_angstrom": [10.5, 10.5, 30.0], "elements": "Si Si Si O O Si O Si O O O O O Si O Si O Si O O O Si O O Si O O O O O Si Si Si O Si Si O Si O O O O Si O Si O O O O O Si Si O O O Si Si O O O Si O O Si O O O O O O O O O O Hf O Hf Hf Hf O O Hf O O O O O O Hf Hf O Hf Hf O O Hf Hf O O Hf Hf Hf O O O Hf O Hf O Hf Hf O O O O O Hf O O Hf O O O O O O O O O O Hf O O O O O Hf O O Hf O O O Hf O O O O V V V O O O Ca O Ca O V O V O O V O O O O O", "tags": "0111111110000101010111011111001000110011111001111100000000010000100101112111222211211221122121221212212121112212111211221111212112112221212222211111111111111111111111111", "positions_angstrom": [[6.223, 4.49, 6.7], [6.164, 4.219, 9.815], [8.56, 2.538, 10.79], [1.593, 3.825, 14.358], [6.384, 0.978, 14.601], [1.38, 5.936, 10.586], [1.038, 4.941, 9.393], [1.055, 3.27, 15.804], [10.084, 2.705, 15.656], [4.187, 0.811, 6.049], [7.568, 8.087, 6.151], [6.368, 3.982, 8.228], [7.666, 4.291, 5.952], [6.711, 9.374, 11.982], [9.73, 7.758, 7.632], [4.295, 2.537, 11.39], [4.166, 2.169, 8.244], [5.075, 1.708, 14.048], [9.373, 4.705, 7.886], [8.807, 2.0, 12.237], [2.973, 2.987, 12.223], [3.964, 8.543, 11.866], [4.89, 8.663, 6.504], [0.113, 7.6, 16.295], [7.273, 10.08, 14.824], [6.325, 5.774, 10.102], [7.097, 8.003, 11.206], [7.038, 0.049, 10.947], [3.679, 10.112, 8.343], [10.27, 10.38, 7.36], [7.537, 0.214, 9.423], [9.988, 9.17, 8.374], [6.169, 7.696, 6.96], [6.127, 0.39, 8.525], [6.127, 7.338, 10.092], [2.462, 4.283, 13.079], [9.416, 6.224, 5.603], [9.2, 7.764, 6.098], [9.782, 3.482, 10.294], [1.692, 5.217, 12.001], [7.949, 6.842, 16.473], [0.436, 7.278, 10.918], [1.619, 8.236, 10.23], [8.571, 9.499, 9.051], [10.389, 3.931, 8.899], [4.662, 7.716, 10.665], [8.413, 1.555, 9.463], [7.217, 3.452, 10.726], [2.497, 6.9, 9.85], [5.114, 9.589, 12.31], [9.216, 4.729, 6.256], [3.746, 9.859, 6.723], [6.428, 7.874, 8.584], [5.076, 3.48, 6.094], [2.205, 9.547, 6.182], [0.645, 10.102, 6.027], [0.906, 2.618, 6.357], [0.977, 9.071, 8.994], [0.717, 1.18, 5.555], [4.719, 3.749, 10.417], [3.995, 2.358, 6.623], [5.842, 6.102, 6.662], [2.51, 2.918, 6.231], [4.596, 0.791, 9.006], [4.213, 1.141, 10.538], [0.59, 2.769, 7.977], [10.373, 3.712, 5.68], [2.545, 9.1, 11.276], [10.183, 8.895, 5.332], [7.483, 9.401, 13.369], [5.38, 2.204, 12.558], [3.702, 7.758, 13.295], [9.787, 4.66, 22.846], [4.072, 7.792, 16.249], [6.027, 7.564, 16.956], [1.937, 6.694, 18.462], [1.038, 0.525, 23.139], [6.286, 8.434, 24.236], [2.782, 3.187, 24.238], [6.286, 9.907, 22.847], [4.569, 5.944, 21.0], [9.651, 2.176, 20.516], [6.286, 1.935, 22.654], [4.681, 0.754, 21.024], [6.311, 0.883, 19.036], [4.534, 1.89, 24.611], [1.036, 1.895, 24.612], [7.995, 0.795, 21.045], [6.264, 2.215, 20.586], [9.786, 3.189, 24.239], [2.788, 9.91, 22.853], [9.905, 7.664, 20.652], [6.283, 3.186, 24.238], [9.226, 4.358, 18.783], [1.036, 7.143, 24.612], [9.789, 8.438, 24.24], [4.57, 10.214, 19.264], [2.787, 1.938, 22.653], [3.69, 5.182, 13.716], [4.536, 0.523, 23.138], [4.534, 5.772, 23.132], [7.992, 10.101, 19.317], [6.289, 7.184, 22.649], [6.091, 8.781, 18.656], [8.032, 1.891, 24.61], [1.332, 10.052, 19.548], [8.673, 9.161, 17.594], [2.608, 2.471, 20.588], [8.037, 7.14, 24.605], [1.036, 5.777, 23.136], [6.156, 7.397, 20.428], [1.032, 4.337, 24.665], [4.096, 0.204, 17.064], [0.968, 0.981, 21.031], [0.778, 3.35, 20.152], [4.535, 4.332, 24.66], [0.791, 5.044, 18.875], [0.974, 6.041, 20.858], [9.792, 1.94, 22.655], [2.787, 8.436, 24.238], [9.897, 9.514, 19.91], [6.48, 9.05, 15.776], [5.368, 5.871, 15.629], [0.945, 9.673, 17.678], [8.034, 4.333, 24.661], [8.157, 5.957, 20.99], [9.789, 9.91, 22.852], [7.853, 8.475, 20.617], [4.619, 3.965, 17.55], [6.285, 4.657, 22.846], [2.9, 7.251, 20.307], [2.13, 9.663, 15.479], [4.538, 7.138, 24.605], [2.785, 7.187, 22.652], [9.797, 7.189, 22.652], [4.545, 8.575, 20.681], [8.035, 5.772, 23.134], [1.379, 8.504, 20.826], [2.783, 4.66, 22.85], [8.036, 0.522, 23.139], [4.538, 9.58, 24.663], [8.035, 9.582, 24.664], [1.038, 9.586, 24.668], [2.073, 8.112, 16.972], [2.831, 1.027, 19.254], [9.843, 6.817, 18.774], [4.597, 6.35, 18.687], [7.053, 6.284, 18.814], [5.509, 4.157, 16.054], [3.014, 0.523, 15.833], [7.853, 4.893, 19.589], [2.819, 4.373, 19.388], [7.059, 3.752, 16.125], [2.17, 6.65, 15.235], [8.421, 2.353, 14.302], [9.31, 1.224, 18.823], [10.116, 0.691, 16.717], [4.771, 3.037, 14.954], [3.693, 6.698, 14.682], [6.307, 3.974, 19.334], [4.514, 4.697, 19.202], [3.763, 0.805, 14.26], [1.94, 1.885, 16.209], [9.249, 7.595, 17.246], [1.167, 4.286, 17.064], [8.637, 0.233, 15.268], [3.01, 8.866, 18.823], [8.039, 3.358, 20.824], [4.491, 3.278, 20.64]]}, "structure_after_r2SCAN": {"cell_angstrom": [10.5, 10.5, 30.0], "elements": "Si Si Si O O Si O Si O O O O O Si O Si O Si O O O Si O O Si O O O O O Si Si Si O Si Si O Si O O O O Si O Si O O O O O Si Si O O O Si Si O O O Si O O Si O O O O O O O O O O Hf O Hf Hf Hf O O Hf O O O O O O Hf Hf O Hf Hf O O Hf Hf O O Hf Hf Hf O O O Hf O Hf O Hf Hf O O O O O Hf O O Hf O O O O O O O O O O Hf O O O O O Hf O O Hf O O O Hf O O O O V V V O O O Ca O Ca O V O V O O V O O O O O", "tags": "0111111110000101010111011111001000110011111001111100000000010000100101112111222211211221122121221212212121112212111211221111212112112221212222211111111111111111111111111", "positions_angstrom": [[6.223, 4.49, 6.7], [6.201, 4.205, 9.811], [8.588, 2.512, 10.768], [1.665, 3.794, 14.257], [6.434, 0.874, 14.521], [1.447, 5.942, 10.533], [1.041, 4.951, 9.363], [1.144, 3.174, 15.668], [10.164, 2.632, 15.546], [4.187, 0.811, 6.049], [7.568, 8.087, 6.151], [6.368, 3.982, 8.228], [7.666, 4.291, 5.952], [6.781, 9.345, 11.937], [9.73, 7.758, 7.632], [4.354, 2.51, 11.355], [4.166, 2.169, 8.244], [5.139, 1.6, 13.948], [9.373, 4.705, 7.886], [8.84, 1.945, 12.202], [3.021, 2.911, 12.18], [4.021, 8.5, 11.847], [4.89, 8.663, 6.504], [0.201, 7.42, 16.114], [7.347, 9.998, 14.752], [6.414, 5.748, 10.123], [7.159, 7.987, 11.153], [7.051, 0.049, 10.927], [3.679, 10.112, 8.343], [10.27, 10.38, 7.36], [7.542, 0.219, 9.399], [9.988, 9.17, 8.374], [6.169, 7.696, 6.96], [6.127, 0.39, 8.525], [6.17, 7.303, 10.074], [2.55, 4.238, 12.989], [9.416, 6.224, 5.603], [9.2, 7.764, 6.098], [9.795, 3.483, 10.297], [1.815, 5.197, 11.921], [8.033, 6.672, 16.259], [0.518, 7.268, 10.933], [1.66, 8.241, 10.207], [8.571, 9.499, 9.051], [10.389, 3.931, 8.899], [4.706, 7.634, 10.674], [8.432, 1.55, 9.434], [7.235, 3.407, 10.713], [2.529, 6.919, 9.759], [5.187, 9.522, 12.306], [9.216, 4.729, 6.256], [3.746, 9.859, 6.723], [6.428, 7.874, 8.584], [5.076, 3.48, 6.094], [2.205, 9.547, 6.182], [0.645, 10.102, 6.027], [0.906, 2.618, 6.357], [0.977, 9.071, 8.994], [0.717, 1.18, 5.555], [4.751, 3.743, 10.405], [3.995, 2.358, 6.623], [5.842, 6.102, 6.662], [2.51, 2.918, 6.231], [4.596, 0.791, 9.006], [4.241, 1.107, 10.539], [0.59, 2.769, 7.977], [10.373, 3.712, 5.68], [2.614, 9.078, 11.251], [10.183, 8.895, 5.332], [7.603, 9.341, 13.297], [5.465, 2.182, 12.5], [3.74, 7.682, 13.25], [9.869, 4.509, 22.672], [4.176, 7.676, 16.126], [6.14, 7.419, 16.824], [2.025, 6.552, 18.314], [1.12, 0.374, 22.965], [6.369, 8.282, 24.062], [2.865, 3.036, 24.064], [6.369, 9.756, 22.673], [4.662, 5.785, 20.842], [9.74, 1.991, 20.343], [6.368, 1.784, 22.48], [4.769, 0.613, 20.846], [6.4, 0.746, 18.856], [4.617, 1.739, 24.437], [1.119, 1.744, 24.438], [8.072, 0.639, 20.865], [6.359, 2.071, 20.408], [9.869, 3.038, 24.065], [2.87, 9.759, 22.679], [9.976, 7.513, 20.485], [6.366, 3.034, 24.064], [9.295, 4.226, 18.558], [1.119, 6.992, 24.438], [9.872, 8.287, 24.066], [4.652, 10.08, 19.09], [2.869, 1.786, 22.479], [3.829, 5.074, 13.611], [4.618, 0.372, 22.964], [4.616, 5.62, 22.958], [8.08, 9.937, 19.134], [6.372, 7.032, 22.475], [6.173, 8.641, 18.51], [8.115, 1.739, 24.436], [1.401, 9.899, 19.383], [8.766, 8.955, 17.435], [2.673, 2.325, 20.419], [8.12, 6.989, 24.431], [1.118, 5.625, 22.962], [6.222, 7.249, 20.253], [1.115, 4.186, 24.491], [4.176, 0.084, 16.904], [1.052, 0.836, 20.864], [0.837, 3.186, 19.952], [4.617, 4.18, 24.486], [0.862, 4.912, 18.726], [1.043, 5.888, 20.704], [9.875, 1.788, 22.481], [2.87, 8.284, 24.064], [9.97, 9.365, 19.769], [6.562, 8.934, 15.673], [5.447, 5.731, 15.536], [0.999, 9.494, 17.526], [8.117, 4.182, 24.487], [8.258, 5.799, 20.812], [9.871, 9.759, 22.678], [7.927, 8.31, 20.439], [4.65, 3.834, 17.458], [6.368, 4.506, 22.672], [2.98, 7.111, 20.147], [2.209, 9.529, 15.341], [4.62, 6.987, 24.431], [2.868, 7.036, 22.478], [9.879, 7.038, 22.478], [4.624, 8.429, 20.526], [8.118, 5.621, 22.96], [1.457, 8.35, 20.654], [2.866, 4.508, 22.676], [8.118, 0.37, 22.965], [4.621, 9.429, 24.489], [8.117, 9.431, 24.49], [1.121, 9.434, 24.494], [2.162, 7.971, 16.83], [2.904, 0.889, 19.089], [9.933, 6.664, 18.609], [4.682, 6.23, 18.565], [7.147, 6.153, 18.623], [5.553, 4.022, 15.967], [3.089, 0.393, 15.674], [7.952, 4.756, 19.408], [2.878, 4.278, 19.306], [7.097, 3.601, 16.074], [2.272, 6.473, 15.157], [8.454, 2.308, 14.261], [9.419, 1.049, 18.642], [10.27, 0.585, 16.546], [4.803, 2.898, 14.893], [3.787, 6.576, 14.594], [6.386, 3.857, 19.201], [4.581, 4.563, 19.095], [3.826, 0.683, 14.104], [2.016, 1.766, 16.031], [9.337, 7.4, 17.056], [1.291, 4.16, 16.942], [8.676, 0.184, 15.237], [3.091, 8.732, 18.663], [8.148, 3.206, 20.618], [4.565, 3.123, 20.468]]}, "run_times": ["melt and quench of 2 cells with the learned potential PET-MAD, 64 runs (169 atoms): 3,159 to 12,857 s each on 4 vCPUs (AMD EPYC, Intel Xeon).", "r²SCAN relaxation, 128 runs (169 atoms): 112 to 1,063 s each on 16 vCPUs (AMD EPYC, Intel Xeon).", "HSE06 single point, 4 runs (169 atoms): 953 to 1,256 s each on 16 vCPUs (AMD EPYC, Intel Xeon)."]}